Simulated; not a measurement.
{"material": "amorphous Sb₂₁Te₄₇Se₃₂", "family": "infrared chalcogenide glasses", "design": {"base": "Te", "second": "Se", "second_percent": 32, "third": "Sb", "third_percent": 21, "fourth": null, "fourth_percent": 0}, "nominal_atomic_percent": {"Sb": 21.0, "Se": 32.0, "Te": 47.0}, "method": "One cell of this glass, which learned potentials quenched from the melt and DFT then relaxed. One cell's values scatter about the glass's. The melts were cooled under a load, which was chosen to bring six trial glasses near their measured densities. So fast a quench leaves more disorder than a real glass has, and the composition may really crystallise or unmix. VASP then calculated the cells in r²SCAN+rVV10 at one k-point, without spin. A cell counts as relaxed if no force is over 0.15 eV/Å. A learned potential proposes how the ions follow a strain or a field, and directions in which it slides are pinned. That can leave one cell's modulus a fifth too high. The moduli are Voigt's averages, an upper bound. Neighbours are counted within 0.4 Å of the sum of their covalent radii but not across four-membered rings, and their means are over the atoms. The mean bond length averages each kind of bond's median. The formation energy is from the elements' crystals and molecules, whose runs had their own cutoff and k-meshes, with no correction. The electrons' responses are plain r²SCAN's. The spectrum is of independent electrons on a finer mesh, with the empty bands raised by HSE06's shift. Tauc's line is fitted where α is 100,000 to 400,000 per cm. The index is at 1550 nm, from that spectrum alone. The index leaves out the defects' absorption, below the Tauc gap or under 0.25 eV in r²SCAN. A nearly gapless cell's index can be a fifth from the others'.", "check_against_measurements": {"summary": "Against measurements on chalcogenide films and glasses, this method's mean error, and its root-mean-square error in a change, were: density 3% low and 4% (32 cases, and 1 with no value); Young's modulus 14% low and 20% (32 cases); index 7% high and 11% (18 cases); dielectric constant κ 4% high and 24% (8 cases, and 2 with no value); Tauc gap 22% low and 29% (27 cases). Over amorphous materials of all sorts, they were 1% high and 2% for 50 bond lengths, and 1% high and 13% for 53 coordination numbers. Between like materials the Tauc gap did no better than predicting no change. There were too few cases to judge dielectric constant κ. No formation energy or thermal conductivity was compared.", "properties": {"density": {"bar": "met", "least_change_taken_as_resolved": "10%"}, "Young's modulus": {"bar": "missed, with an error in a change of 20%, against a bar of 13% and 44% for predicting no change", "least_change_taken_as_resolved": "22%"}, "refractive index": {"bar": "missed, with an error in a change of 11%, against a bar of 3.5% and 22% for predicting no change", "least_change_taken_as_resolved": "13%"}, "mean bond length": {"bar": "missed, with an error in a change of 2.7% among films, against a bar of 2% and 22% for predicting no change", "least_change_taken_as_resolved": "4%"}, "mean coordination number": {"bar": "missed, with an error in a change of 13% (15% among films), against a bar of 10% and 69% for predicting no change", "least_change_taken_as_resolved": "17%"}}, "failed": {"Tauc gap, between like materials": "an error in a change of 29%, against a bar of 9% and 24% for predicting no change"}}, "atoms_in_the_cell": {"Sb": 20, "Se": 31, "Te": 46}, "density_g_per_cm3": 5.468, "youngs_modulus_gpa": 18.286, "mean_coordination": 2.371, "mean_bond_length_angstrom": 2.716, "formation_energy_ev_per_atom": -0.012, "bulk_modulus_gpa": 17.137, "shear_modulus_gpa": 6.915, "failures": [], "structure_from_the_learned_potential": {"cubic_cell_side_angstrom": 14.672, "positions_angstrom": {"Sb": [[4.417, 10.084, 12.587], [11.106, 0.016, 1.095], [0.108, 3.446, 12.855], [1.399, 11.184, 4.606], [12.581, 8.827, 3.897], [10.904, 9.27, 7.354], [2.838, 8.231, 9.547], [0.415, 9.818, 1.257], [6.665, 10.789, 9.02], [8.917, 3.552, 2.304], [12.04, 14.489, 12.112], [0.286, 0.673, 0.43], [8.187, 11.358, 5.581], [8.436, 8.173, 11.859], [9.524, 2.696, 12.274], [10.316, 5.472, 9.125], [9.987, 7.114, 0.619], [5.876, 5.274, 11.747], [10.3, 10.96, 13.463], [6.675, 1.933, 9.79]], "Se": [[7.003, 2.182, 12.479], [9.467, 9.119, 5.164], [0.577, 9.07, 8.388], [9.271, 7.858, 8.821], [6.267, 13.391, 8.864], [1.375, 0.501, 12.585], [0.549, 8.728, 4.03], [9.05, 6.083, 3.006], [11.324, 3.02, 3.501], [9.777, 14.458, 13.515], [9.749, 12.811, 2.401], [11.059, 8.563, 12.792], [9.043, 11.669, 8.031], [1.802, 3.148, 0.56], [9.302, 9.574, 1.443], [9.436, 5.304, 11.553], [9.259, 2.126, 9.341], [3.24, 4.943, 12.092], [1.276, 12.225, 2.259], [6.057, 4.405, 9.34], [10.05, 3.979, 0.025], [3.216, 12.222, 13.519], [12.527, 10.235, 1.658], [5.745, 7.69, 10.824], [13.068, 13.279, 0.182], [7.617, 7.007, 14.149], [12.572, 7.336, 6.622], [3.785, 10.656, 10.042], [7.975, 10.737, 12.252], [5.908, 10.433, 6.528], [13.088, 2.404, 14.584]], "Te": [[5.453, 2.296, 3.318], [13.336, 8.813, 10.066], [0.265, 3.416, 3.932], [1.948, 6.119, 6.296], [5.88, 11.599, 2.488], [0.007, 0.729, 3.515], [12.867, 2.858, 10.587], [5.324, 13.652, 13.083], [9.124, 0.396, 5.722], [4.069, 14.181, 9.907], [12.793, 6.167, 2.644], [7.238, 13.201, 0.45], [5.738, 3.202, 0.71], [2.18, 2.679, 8.298], [6.673, 6.045, 6.282], [13.639, 6.113, 13.041], [14.558, 0.691, 9.922], [13.072, 5.991, 9.86], [6.012, 6.201, 3.599], [6.016, 1.719, 6.627], [7.992, 3.618, 6.045], [11.772, 11.881, 11.084], [11.466, 5.213, 5.51], [3.198, 5.651, 3.407], [4.322, 5.926, 0.801], [1.962, 5.014, 9.891], [3.773, 0.1, 2.692], [13.78, 3.821, 6.443], [11.639, 0.622, 4.439], [0.205, 6.607, 0.872], [3.463, 8.84, 1.089], [1.519, 14.6, 6.24], [3.523, 1.616, 14.005], [3.96, 9.611, 3.722], [10.184, 14.306, 9.935], [13.209, 0.51, 7.372], [0.293, 10.589, 13.136], [2.004, 8.467, 12.698], [3.747, 8.132, 6.817], [13.06, 11.941, 4.894], [13.125, 12.374, 7.599], [4.031, 13.622, 5.173], [2.005, 12.965, 8.478], [3.742, 3.806, 6.299], [8.035, 0.012, 3.101], [6.71, 9.306, 1.059]]}}, "structure_relaxed_by_dft": {"cubic_cell_side_angstrom": 14.836, "positions_angstrom": {"Sb": [[4.363, 10.28, 12.756], [11.51, 14.741, 1.258], [0.229, 3.411, 12.925], [0.943, 11.422, 4.84], [12.723, 8.722, 3.747], [11.081, 9.193, 7.435], [2.582, 8.739, 9.57], [0.492, 9.953, 1.304], [6.744, 10.976, 8.919], [9.136, 3.607, 2.288], [12.137, 14.529, 12.332], [0.463, 0.566, 0.428], [8.467, 11.373, 5.603], [8.328, 7.968, 11.964], [9.944, 2.787, 12.407], [10.672, 5.36, 9.182], [10.041, 6.993, 0.567], [5.356, 5.339, 12.295], [10.235, 10.833, 13.491], [6.753, 2.059, 10.499]], "Se": [[7.45, 2.34, 13.011], [9.611, 9.038, 5.263], [0.33, 9.744, 8.629], [9.516, 7.66, 8.874], [6.423, 13.582, 8.748], [1.684, 0.859, 12.522], [0.516, 8.896, 3.943], [9.023, 6.111, 2.945], [11.564, 3.098, 3.498], [10.056, 14.764, 13.938], [9.98, 12.938, 2.481], [10.972, 8.459, 12.762], [9.177, 11.681, 8.089], [1.934, 3.157, 0.447], [9.409, 9.58, 1.397], [9.967, 5.308, 11.677], [9.27, 2.096, 9.68], [2.762, 5.016, 11.875], [1.178, 12.29, 2.403], [6.272, 4.55, 10.006], [10.441, 4.049, 0.113], [3.162, 12.516, 13.625], [12.739, 10.141, 1.517], [5.425, 7.736, 11.323], [13.382, 13.371, 0.084], [7.673, 6.875, 14.293], [12.863, 7.477, 6.588], [3.861, 10.935, 10.201], [7.912, 10.564, 12.343], [6.069, 10.644, 6.375], [13.413, 2.236, 14.609]], "Te": [[5.509, 2.108, 3.299], [13.381, 8.857, 10.257], [0.685, 3.253, 3.987], [1.712, 6.531, 6.42], [6.147, 11.826, 2.424], [14.706, 0.655, 3.364], [13.298, 2.878, 10.632], [5.433, 13.719, 13.138], [9.047, 0.592, 5.658], [4.209, 14.497, 9.655], [13.245, 6.081, 2.667], [7.45, 13.176, 0.222], [5.815, 3.504, 0.939], [2.141, 2.862, 8.475], [6.184, 6.263, 6.785], [13.887, 6.13, 13.084], [14.591, 0.483, 9.993], [13.416, 6.082, 9.813], [5.666, 6.133, 4.067], [6.235, 1.958, 7.053], [7.947, 4.161, 6.583], [11.671, 11.936, 11.195], [11.78, 5.336, 5.427], [2.859, 5.962, 3.775], [4.301, 5.98, 1.044], [2.477, 5.511, 9.324], [3.935, 14.703, 2.531], [14.136, 3.93, 6.283], [11.612, 0.794, 4.66], [0.295, 6.659, 0.671], [3.564, 8.927, 1.106], [1.44, 14.492, 6.076], [3.681, 1.925, 13.882], [4.056, 9.918, 3.589], [10.12, 14.369, 10.262], [13.297, 0.586, 7.404], [0.365, 10.957, 13.378], [1.895, 8.769, 12.747], [3.589, 8.538, 6.856], [12.961, 11.985, 4.884], [12.64, 12.692, 7.52], [4.012, 13.7, 5.065], [2.177, 13.07, 8.417], [3.753, 2.914, 6.273], [8.219, 14.801, 2.953], [6.969, 9.207, 1.953]]}}, "run_times": ["melt and quench on a learned NEP in LAMMPS, and an anneal on PET-MAD-S 1.6, 6 runs (97 to 103 atoms): 945 to 1,050 s each on 4 vCPUs (AMD EPYC).", "r²SCAN+rVV10 relaxation in VASP, 6 runs (97 to 103 atoms): 849 to 3,079 s each on 16 vCPUs (AMD EPYC, Intel Xeon).", "r²SCAN response to a field in VASP, with no result, 3 runs: 92 to 167 s each on 16 vCPUs (AMD EPYC, Intel Xeon).", "r²SCAN+rVV10 elastic constants in VASP, 5 runs (97 to 103 atoms): 1,026 to 2,795 s each on 16 vCPUs (AMD EPYC, Intel Xeon).", "HSE06 levels in VASP, 4 runs (97 to 103 atoms): 219 to 372 s each on 16 vCPUs (AMD EPYC, Intel Xeon).", "r²SCAN optical spectrum in VASP, 4 runs (97 to 103 atoms): 832 to 1,245 s each on 16 vCPUs (AMD EPYC).", "r²SCAN response to a field in VASP (97 atoms): 2,485 s on 16 vCPUs (Intel Xeon).", "r²SCAN+rVV10 force constants in VASP (97 atoms): 989 s on 16 vCPUs (AMD EPYC).", "r²SCAN+rVV10 elastic constants in VASP, with no result: 1,732 s on 16 vCPUs (AMD EPYC)."]}